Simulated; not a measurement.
{"formula": "Y8GeSi3Te4", "space_group": "R-3m", "property": "plasma frequency and Fermi velocity", "method": {"name": "r²SCAN+rVV10", "program": "The DFT code and BoltzTraP2 26.3.1", "known_error": "In our tests on 28 metals, its plasma frequencies missed the measured ones by 13% in the median and were mostly too high, most of all in the magnets Fe and FeSn, at 1.7 and 2.6 times the measured."}, "notes": ["The sums over the Fermi surface are at 300 K, without spin–orbit coupling. The plasma frequency is Drude's, unscreened. All electrons are taken to have one mean free path λ, which isn't calculated. Correlations that make electrons heavier are left out."], "caution": "Some of these results are doubtful; see the notes after them.", "values": {"plasma_frequency_eV": 1.73, "rms_fermi_velocity_1e5_m_per_s": 5.2, "resistivity_times_mean_free_path_1e-16_ohm_m2": 90.4, "lowest_plasma_frequency_eV": 1.58, "highest_plasma_frequency_eV": 1.8, "resistivity_times_mean_free_path_along_best_axis_1e-16_ohm_m2": 84.7, "resistivity_times_mean_free_path_along_worst_axis_1e-16_ohm_m2": 104}, "structure": {"cell": {"a": 8.439, "c": 21.252}, "sites": [["Y", "6c", 0, 0, 0.2604], ["Y", "18h", 0.1664, 0.8336, 0.5937], ["Ge", "3a", 0, 0, 0], ["Si", "9e", 0.5, 0, 0], ["Te", "3b", 0, 0, 0.5], ["Te", "9d", 0.5, 0, 0.5]], "relaxed_in": "r²SCAN+rVV10", "starting_structure": "a calculated one from the Alexandria database"}, "ground_state": {"method": "r²SCAN+rVV10", "program": "dft", "energy_above_hull_meV_per_atom": 13, "magnetic_order": "none"}, "notes_on_the_results": {"notes": ["The plasma frequency is 1.80 eV in the ab plane and 1.58 along c, with a root mean square of 1.73. On their own k-mesh, these sums have 0.12 states per eV and atom at the Fermi level.", "The resistivity times λ is 84.7 × 10⁻¹⁶ Ω m² in the ab plane and 104 along c, with a harmonic mean of 90.4.", "These figures aren't quite converged: between the two densest k-meshes that were used, the lowest, the middle and the highest plasma frequency differ by 0.07, 0.09 and 0.09 eV, and their root mean square by 5%.", "A check of the slopes at some points suggests that the interpolation makes the plasma frequency about 5% too low."]}, "run_times": {"this_property": ["r²SCAN+rVV10 single point with band energies, 20 runs (16 atoms, 5×5×5 k-mesh): from 12 s (bands at 32 k-points) to 2.3 min (bands at 1,445 k-points) on 16 vCPUs, summing to 20 min.", "BoltzTraP2, band interpolation and Boltzmann transport, 6 runs (16 atoms, 9 bands): from 4 s (32 irreducible k-points) to 88 s (3,009 irreducible k-points) on 4 vCPUs (AMD EPYC), summing to 1.9 min.", "BoltzTraP2, band interpolation and Boltzmann transport (16 atoms, 9 bands, 8,672 irreducible k-points): 6.2 min on 32 vCPUs (AMD EPYC).", "Together these used 8.7 vCPU-hours."]}}